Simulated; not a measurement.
{"formula": "CsTe2O6", "space_group": "R-3m", "property": "phonon spectrum", "method": {"name": "harmonic phonons by finite displacements in r²SCAN", "program": "The DFT code for the forces and phonopy 4.13 for the interpolation, with our own scripts for the force constants and sums", "known_error": "In our tests of r²SCAN on insulators without moments, the highest optical frequency at Γ, without any longitudinal shift, was typically 1.3% from the measured one (91 crystals) and the entropy at 298 K 1.2% (62), with nine in ten within about 6 and 4%, but one soft polar mode was 30% too low."}, "notes": ["The force constants are from frozen waves at 4 distinct wavevectors, on a superlattice that is at least 14 Å across.", "The LO–TO splitting is from Born charges and ε∞ found by perturbation theory with r²SCAN.", "The optical frequencies at Γ are without the shift of the longitudinal modes.", "The sums over the modes are given whether or not the crystal survives to each temperature, and leave out anharmonicity and thermal expansion.", "An instability between the calculated wavevectors could be missed, as could a weak one to a uniform strain.", "The Debye temperature is that of a Debye spectrum with the same mean frequency, and can lie far from the usual one, which rests on the sound waves.", "The dispersion's lines are in the reciprocal axes of the conventional cell, and run from Γ up to the wave that doubles the primitive cell. A point with * is interpolated, which is least sure for the lowest branches, and can make a real mode imaginary. At ζ = 0 the longitudinal modes have their shift for that direction.", "Wavevectors q are in the reciprocal axes of the conventional cell.", "The values leave out spin–orbit coupling."], "structure": {"cell": {"a": 7.317, "c": 18.374}, "sites": [["Cs", "6c", 0, 0, 0.3772], ["Te", "3a", 0, 0, 0], ["Te", "9d", 0.5, 0, 0.5], ["O", "18h", 0.1299, 0.8701, 0.1851], ["O", "18h", 0.1363, 0.8637, 0.9348]], "relaxed_in": "r²SCAN", "starting_structure": "a measured one from the Crystallography Open Database"}, "values": {"has_imaginary_modes": false, "highest_frequency_cm-1": 751, "optical_frequencies_at_gamma_cm-1": [57, 57, 57, 57, 58, 58, 118, 121, 121, 128, 140, 140, 165, 165, 199, 199, 224, 225, 226, 232, 232, 264, 273, 273, 326, 326, 329, 329, 337, 351, 351, 394, 407, 414, 414, 438, 460, 461, 461, 566, 566, 577, 596, 596, 606, 610, 650, 650, 697, 734, 734], "highest_longitudinal_frequency_at_gamma_cm-1": 736, "frequencies_at_zone_boundary_cm-1": {"q = (0, 1/2, 1)": [38, 46, 50, 53, 54, 55, 57, 60, 122, 122, 128, 143, 147, 151, 160, 162, 172, 177, 210, 215, 228, 234, 243, 259, 267, 278, 295, 304, 318, 323, 335, 336, 356, 374, 389, 401, 410, 424, 425, 441, 453, 480, 494, 540, 574, 610, 614, 639, 649, 652, 678, 700, 744, 750], "q = (0, 0, 3/2)": [45, 45, 52, 55, 55, 60, 66, 66, 104, 104, 107, 129, 148, 148, 164, 164, 187, 207, 207, 218, 230, 235, 235, 235, 275, 275, 292, 323, 323, 324, 324, 329, 357, 357, 382, 407, 407, 413, 453, 459, 459, 468, 489, 489, 606, 615, 636, 636, 655, 655, 665, 697, 733, 733], "q = (1/2, 0, 1/2)": [47, 48, 50, 50, 52, 55, 62, 66, 87, 111, 115, 143, 143, 149, 158, 164, 166, 182, 209, 219, 236, 240, 244, 254, 260, 272, 291, 294, 314, 329, 336, 341, 361, 371, 397, 402, 414, 420, 425, 446, 448, 476, 529, 562, 576, 596, 611, 626, 639, 648, 679, 727, 738, 745]}, "dispersion_cm-1": {"(ζ, 0, 0)": {"ζ = 0": [0, 0, 0, 57, 57, 57, 58, 58, 62, 118, 121, 122, 128, 140, 140, 165, 166, 199, 202, 224, 225, 226, 232, 243, 264, 273, 273, 326, 329, 329, 332, 337, 351, 394, 407, 414, 414, 419, 438, 460, 461, 476, 566, 577, 594, 596, 596, 606, 610, 650, 697, 734, 734, 736], "ζ = 3/4*": [45, 46, 51, 54, 55, 58, 67, 83, 97, 107, 117, 129, 142, 149, 156, 164, 189, 193, 212, 216, 223, 228, 243, 247, 265, 286, 290, 306, 312, 330, 342, 342, 355, 357, 385, 406, 410, 415, 446, 447, 457, 471, 511, 522, 574, 604, 623, 638, 650, 653, 688, 694, 737, 743], "ζ = 3/2": [38, 46, 50, 53, 54, 55, 57, 60, 122, 122, 128, 143, 147, 151, 160, 162, 172, 177, 210, 215, 228, 234, 243, 259, 267, 278, 295, 304, 318, 323, 335, 336, 356, 374, 389, 401, 410, 424, 425, 441, 453, 480, 494, 540, 574, 610, 614, 639, 649, 652, 678, 700, 744, 750]}, "(ζ, ζ, 0)": {"ζ = 0": [0, 0, 0, 57, 57, 57, 58, 58, 62, 118, 121, 122, 128, 140, 140, 165, 166, 199, 202, 224, 225, 226, 232, 243, 264, 273, 273, 326, 329, 329, 332, 337, 351, 394, 407, 414, 414, 419, 438, 460, 461, 476, 566, 577, 594, 596, 596, 606, 610, 650, 697, 734, 734, 736], "ζ = 1/3*": [45, 47, 51, 52, 55, 59, 60, 90, 101, 109, 112, 138, 147, 154, 156, 164, 173, 175, 214, 230, 231, 239, 246, 253, 266, 272, 273, 300, 321, 327, 337, 349, 359, 367, 388, 399, 415, 425, 427, 445, 445, 478, 520, 540, 570, 607, 612, 645, 645, 653, 653, 724, 739, 750], "ζ = 1/2": [38, 46, 50, 53, 54, 55, 57, 60, 122, 122, 128, 143, 147, 151, 160, 162, 172, 177, 210, 215, 228, 234, 243, 259, 267, 278, 295, 304, 318, 323, 335, 336, 356, 374, 389, 401, 410, 424, 425, 441, 453, 480, 494, 540, 574, 610, 614, 639, 649, 652, 678, 700, 744, 750]}, "(0, 0, ζ)": {"ζ = 0": [0, 0, 0, 57, 57, 57, 57, 58, 58, 118, 121, 121, 140, 140, 165, 165, 199, 199, 224, 225, 226, 228, 232, 232, 266, 273, 273, 326, 326, 329, 329, 338, 351, 351, 394, 407, 414, 414, 452, 460, 461, 461, 566, 566, 596, 596, 606, 610, 650, 650, 650, 697, 734, 734], "ζ = 3/4*": [35, 35, 50, 55, 55, 58, 60, 60, 92, 112, 120, 120, 135, 135, 165, 165, 202, 202, 205, 220, 230, 231, 234, 234, 274, 274, 281, 318, 318, 333, 343, 343, 346, 346, 387, 411, 411, 411, 453, 458, 458, 464, 521, 521, 606, 613, 620, 620, 652, 652, 657, 697, 736, 736], "ζ = 3/2": [45, 45, 52, 55, 55, 60, 66, 66, 104, 104, 107, 129, 148, 148, 164, 164, 187, 207, 207, 218, 230, 235, 235, 235, 275, 275, 292, 323, 323, 324, 324, 329, 357, 357, 382, 407, 407, 413, 453, 459, 459, 468, 489, 489, 606, 615, 636, 636, 655, 655, 665, 697, 733, 733]}}, "density_of_states": {"bin_width_cm-1": 40, "percent_of_modes": [0, 14, 5, 8, 6, 8, 7, 5, 8, 4, 7, 6, 1, 2, 2, 5, 5, 2, 4]}, "mean_frequency_cm-1": 325, "mean_frequency_by_element_cm-1": {"Cs": 54, "Te": 230, "O": 401}, "debye_temperature_of_the_mean_frequency_K": 623, "widest_gap_cm-1": 9, "branch_groups": [{"branches": 42, "range_cm-1": [0, 480], "kinetic_energy_percent": {"O": 59, "Te": 27, "Cs": 14}}, {"branches": 12, "range_cm-1": [489, 751], "kinetic_energy_percent": {"O": 95}}], "zero_point_energy_meV_per_atom": 60.4, "vibrational_free_energy_meV_per_atom": {"50 K": 60, "100 K": 57, "200 K": 45, "298 K": 24, "600 K": -76, "1000 K": -264}, "vibrational_entropy_J_per_K_mol_atoms": {"50 K": 2.9, "100 K": 7.6, "200 K": 16.4, "298 K": 23.6, "600 K": 38.8, "1000 K": 51.1}, "isochoric_heat_capacity_J_per_K_mol_atoms": {"50 K": 4.6, "100 K": 9.4, "200 K": 16.1, "298 K": 19.7, "600 K": 23.3, "1000 K": 24.3}, "isochoric_specific_heat_at_298_K_J_per_g_K": 0.366, "mean_on_site_force_constant_N_per_m": {"Cs": 26, "Te": 554, "O": 186}, "rms_displacement_along_one_axis_at_298_K_Å": {"Cs": 0.143, "Te": 0.06, "O": 0.097}, "rms_displacement_along_one_axis_at_0_K_Å": {"Cs": 0.05, "Te": 0.029, "O": 0.06}, "rms_displacement_by_axis_at_298_K_Å": {"Cs": {"c": 0.141, "perpendicular to c": 0.144}, "Te": {"c": 0.062, "perpendicular to c": 0.059}, "O": {"c": 0.101, "perpendicular to c": 0.096}}}, "ground_state": {"method": "r²SCAN", "program": "dft", "energy_above_hull_meV_per_atom": 0, "magnetic_order": "none"}, "notes_on_the_results": {"notes": ["The zone's boundary is listed only where a wave doubles the cell. The softest mode there has 44% of its kinetic energy on Cs, 30% on Te and 26% on O.", "The remaining notes are on the crystal's structure and ground state.", "At its size, the gap in r²SCAN is typically 20 to 40% too narrow, by our tests, and can be under half the real one."]}, "run_times": {"this_property": ["r²SCAN single point (18 atoms, 128 k-points): 17 s on 4 vCPUs (AMD EPYC).", "r²SCAN single point, 56 runs: from 13 s (18 atoms, 128 k-points) to 60 s (36 atoms, 64 k-points) on 16 vCPUs, summing to 27 min.", "r²SCAN DFPT permittivity and Born charges with their ground state (18 atoms, 108 k-points, further k-points of its own for the field's response): 42 s on 16 vCPUs (AMD EPYC).", "phonopy, phonon spectrum and thermal properties from given force constants (18 atoms): 5 s on 4 vCPUs (AMD EPYC).", "phonopy, phonon density of states from given force constants (18 atoms): 3 s on 4 vCPUs (AMD EPYC).", "phonopy, phonon dispersion from given force constants (18 atoms): 2 s on 4 vCPUs (AMD EPYC).", "Together these used 7.3 vCPU-hours."]}}